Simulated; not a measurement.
{"formula": "NaBa4Sb3O12", "space_group": "Im-3m", "property": "the electronic and static permittivities, Born charges and optical vibrations at Γ", "method": {"name": "the dielectric response, starting from the crystal as relaxed in revPBE", "program": "our DFT code", "run_in": "revPBE", "as_run": ["Our DFT code calculated the response to a field and the vibrations at Γ by perturbation theory in revPBE, for the relaxed crystal."], "by_quantity": ["birefringence: revPBE, of the electrons alone, at long wavelengths; in size", "refractive index: revPBE, of the electrons alone, at long wavelengths"], "in_general": "Perturbation theory gives the electronic permittivity and, except in most magnets, the Born charges. Where it can't take the ground state's functional, another stands in. Harmonic vibrations give the ions' part. Against measurements, r²SCAN's electronic permittivity was typically 5% off (HSE06's 2%), at worst 31% high or 66% low, and the top frequency 3%. Across 120 crystals, r²SCAN's static permittivity was typically 4% off below 20, and 21% above. Our DFT code gives the electrons' response and force constants. A repeat uses VASP. Our own scripts take slopes where runs give only forces or Berry phases, impose symmetry and sum rules, find the modes, and apply Gonze and Lee's formulas."}, "notes": ["Our DFT code calculated the response to a field and the vibrations at Γ by perturbation theory in revPBE, for the relaxed crystal."], "values": {"electronic_permittivity": 4.41, "static_permittivity": 41.3, "refractive_index": 2.099, "birefringence": 0, "lowest_optical_vibration_at_Γ_in_cm⁻¹": 52, "highest_vibration_at_Γ_without_the_longitudinal_shift_in_cm⁻¹": 693, "highest_vibration_at_Γ_with_the_longitudinal_shift_in_cm⁻¹": 715}, "structure": {"cell": {"a": 8.47}, "sites": [["Na", "2a", 0, 0, 0], ["Ba", "8c", 0.25, 0.25, 0.25], ["Sb", "6b", 0, 0.5, 0.5], ["O", "12d", 0.25, 0, 0.5], ["O", "12e", 0.2735, 0, 0]], "relaxed_in": "revPBE", "starting_structure": "a measured one from the Crystallography Open Database"}, "notes_on_the_results": {"notes": ["Electronic permittivity ε∞, with the ions held: 4.41. Well below the gap and above the vibrations, the mean gives a refractive index of 2.099.", "Born charges in e, as means over directions: Na +1.29, Ba +2.77 (principal values +2.26, +3.03 and +3.03), Sb +4.86 (principal values +3.10, +5.74 and +5.74), O1 −2.46 (principal values −4.12, −1.63 and −1.63), O2 −2.03.", "Static permittivity, with the ions free and the cell held: 41.3. Of the 36.8 that the ions add to the mean, 10.5 comes from the vibration at 103 cm⁻¹ (kinetic energy 63% Ba, 21% O and 14% Sb), 9.46 from that at 76 cm⁻¹ (80% Ba and 11% O) and 8.75 from that at 174 cm⁻¹ (74% O and 23% Sb). The polar vibrations' mean frequency, weighted by what each adds and taken over inverse squares, is 107 cm⁻¹.", "Optical vibrations at Γ, without the longitudinal shift, run from 52 to 693 cm⁻¹, and number 57. The lowest one's kinetic energy is 100% Ba, and the highest one's 84% O and 16% Sb. With the field that a long polar wave brings, the highest frequency in any direction is 715 cm⁻¹."]}, "run_times": {"this_calculation": ["Our DFT code, revPBE DFPT Γ-point phonons, permittivity and Born charges with their ground state (20 atoms, 4×4×4 k-mesh, 6×6×6 k-mesh for the field's response in a reduced basis): 89 s on 16 vCPUs (AMD EPYC)."]}}